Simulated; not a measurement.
{"formula": "KAsSe2", "space_group": "Cc", "property": "relaxed structure and ground state", "method": {"name": "r²SCAN+D4", "program": "dft", "in_general": "The crystal is relaxed with density functional theory in a plane-wave PAW code, using r²SCAN+D4, with spin. That is r²SCAN, a meta-GGA functional, with the D4 correction for dispersion forces. DFT starts from a learned potential's guess (PET-MAD or PET-OMat) where that lies near the starting structure, and from the starting structure too where the guess goes far. A few collinear magnetic orders are tried wherever a moment survives, and the relaxation keeps the starting symmetry unless such an order lowers it. All this is at 0 K, for perfectly ordered crystals, without zero-point energy, spin–orbit coupling or a Hubbard U. D4 adds an attraction between pairs of atoms, whose strength goes by their elements, their numbers of neighbours and their estimated charges, and a term for triples. For many elements the pairs' strength can change abruptly with the number of neighbours, which put steps of up to 40 meV per atom in the energies of their measured crystals as we scaled the cells. Such steps turned up with Be, Na, Mg, K, Ca, Cr, Mn, Fe, Co, Ni, Rb, Sr, Tc, Ru, Pd, In, Sn, Cs, Ba, Eu, Re, Os, Tl and Pb, though seldom with some of them. Smaller ones, of up to about 7 meV per atom, also turned up with some of the other elements, most often Mo and W.", "caveats": ["It is sometimes given in P1, a subgroup of this structure's Cc."]}, "notes": ["The dispersion term of r²SCAN+D4 can change abruptly with an atom's number of neighbours. As we scaled measured crystals' cells, this put steps of up to 12 meV per atom in the energies of some with K. We didn't check this crystal or its elements' references for such a step. One could make its cell and energy wrong."], "values": {"volume_Å3_per_atom": 30.86, "density_g_per_cm3": 3.66, "formation_energy_eV_per_atom": -0.706, "band_gap_eV": 1.82, "least_direct_gap_eV": 1.92, "magnetic_order": "none"}, "structure": {"cell": {"a": 7.766, "b": 10.553, "c": 12.707, "beta": 108.53}, "sites": [["K", "4a", 0, 0.0258, 0], ["K", "4a", 0.0613, 0.2801, 0.7633], ["As", "4a", 0.0128, 0.4265, 0.4415], ["As", "4a", 0.0689, 0.3434, 0.173], ["Se", "4a", 0.306, 0.4875, 0.2092], ["Se", "4a", 0.3529, 0.2248, 0.0022], ["Se", "4a", 0.3432, 0.0516, 0.7422], ["Se", "4a", 0.3809, 0.1263, 0.4775]], "relaxed_in": "r²SCAN+D4", "starting_structure": "a calculated one from the Materials Project", "before_relaxation": {"space_group": "Cc", "cell": {"a": 7.836, "b": 10.796, "c": 12.763, "beta": 107.81}, "sites": [["K", "4a", 0, 0.014, 0], ["K", "4a", 0.0596, 0.2744, 0.7615], ["As", "4a", 0.0119, 0.4261, 0.4442], ["As", "4a", 0.0746, 0.3511, 0.1783], ["Se", "4a", 0.3071, 0.4932, 0.2112], ["Se", "4a", 0.3431, 0.2189, 0.0012], ["Se", "4a", 0.3488, 0.0459, 0.7471], ["Se", "4a", 0.3921, 0.1241, 0.4842]]}}, "measured": ["Measured at an unlisted temperature: a = 7.750 Å, b = 10.576 Å, c = 12.627 Å and β = 107.87° (Sheldrick and Häusler, Zeitschrift für anorganische und allgemeine Chemie 561, 139, 1988; COD 1540955). The relaxed volume is 0.2% larger. In the measured cell, the relaxed fractional coordinates put every atom within 0.10 Å of its measured place."], "notes_on_the_results": {"notes": ["Relaxed KAsSe₂: space group Cc, 16 atoms in the primitive cell, 30.86 Å³ per atom, 3.66 g/cm³", "Neighbours: K1 has 7 Se at 3.38 to 3.78 Å and 2 As at 3.65 and 3.95 Å [1 more As at 4.31 Å]. K2 has 7 Se at 3.20 to 3.57 Å and 2 As at 3.85 and 3.92 Å [2 more As at 4.14 Å]. As1 has 3 Se (1 at 2.30, 1 at 2.45 and 1 at 2.47 Å) and 1 K at 3.65 Å. As2 has 3 Se (1 at 2.32, 1 at 2.46 and 1 at 2.47 Å) and 2 K at 3.85 and 3.95 Å. Se1 and Se2 have 1 As at 2.30 to 2.32 Å and 4 K at 3.20 to 3.52 Å. Se3 and Se4 have 2 As at 2.45 to 2.47 Å (97 to 99° apart) and 3 K at 3.30 to 3.78 Å.", "Formation energy: −0.706 eV per atom, from bcc K (space group Im-3m), grey As (space group R-3m) and trigonal Se (space group P3_121).", "Magnetism: no moments survive from a start with parallel spins.", "Band gap (r²SCAN+D4): 1.82 eV, indirect, from a point near k = (0, 0.36, 0) to a point near k = (0.05, 1, −0.21). The least direct gap is 1.92 eV, at a point near k = (0.05, 1, −0.21). Here k is in the reciprocal axes of the conventional cell."]}, "run_times": {"this_calculation": ["The learned potential PET-MAD, first guess at the structure, which DFT may not use (16 atoms): 12 s on 4 vCPUs (Intel Xeon).", "r²SCAN+D4 single point (16 atoms, 24 k-points, spin-polarised): 50 s on 4 vCPUs (Intel Xeon).", "r²SCAN+D4 single point (16 atoms, 75 k-points): 10 s on 16 vCPUs (AMD EPYC).", "r²SCAN+D4 relaxation (16 atoms, 24 k-points, 8 steps): 13 s on 16 vCPUs (AMD EPYC).", "r²SCAN+D4 single point with band energies, 2 runs (16 atoms, 24 k-points): 63 s (bands at 80 k-points) and 1.7 min (bands at 58 k-points) on 16 vCPUs (Intel Xeon).", "r²SCAN+D4 single point with band energies (16 atoms, 24 k-points, bands at 10 k-points): 20 s on 4 vCPUs (AMD EPYC).", "Together these used 56 vCPU-minutes."]}}